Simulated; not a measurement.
{"formula": "Ba3SrBe2O6", "space_group": "P-3m1", "property": "band gap", "method": {"name": "HSE06, without phonons or spin–orbit coupling, but for the values that name the coupling", "program": "dft", "known_error": "In our tests on 150 semiconductors to which it gave 1 to 4 eV, HSE06 missed the measured gap by 0.3 eV on average, and was up to about 1 eV too narrow in ionic ones."}, "values": {"band_gap_eV": 3.68, "gap_type": "direct", "valence_top_at": "Γ", "conduction_bottom_at": "Γ", "least_direct_gap_eV": 3.68, "band_gap_with_spin_orbit_eV": 3.69}, "structure": {"cell": {"a": 5.886, "c": 6.936}, "sites": [["Ba", "1a", 0, 0, 0], ["Ba", "2d", "1/3", "2/3", 0.3145], ["Sr", "1b", 0, 0, 0.5], ["Be", "2d", "1/3", "2/3", 0.7434], ["O", "6i", 0.1833, 0.8167, 0.7248]], "relaxed_in": "r²SCAN", "starting_structure": "a calculated one from the Alexandria database"}, "ground_state": {"method": "r²SCAN", "program": "dft", "energy_above_hull_meV_per_atom": 92, "band_gap_eV": 2.79, "magnetic_order": "none"}, "notes_on_the_results": {"notes": ["The gap with spin–orbit coupling is HSE06's, plus the 0.01 eV that the coupling adds to the gap in r²SCAN on this structure."]}, "run_times": {"this_property": ["HSE06 single point with band energies (12 atoms, 4×4×4 k-mesh, bands at 1 k-point): 22 s on 16 vCPUs (Intel Xeon).", "r²SCAN+SOC single point with band energies (12 atoms, 4×4×4 k-mesh, with a search for the band edges over many further k-points): 8 s on 16 vCPUs (Intel Xeon).", "Together these used 8.0 vCPU-minutes.", "Of these, the runs added for a study of the band edges with spin–orbit coupling (methods run: r²SCAN+SOC) used 2.1 vCPU-minutes.", "A calculation may also rest on runs that weren't added for it."]}}